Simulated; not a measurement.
{"formula": "BaY2Si2O7F2", "space_group": "P-1", "property": "Seebeck coefficient against doping and temperature", "of": {"carriers": "holes"}, "method": {"name": "Boltzmann equation at a constant relaxation time, on r²SCAN's bands with spin–orbit coupling", "program": "The DFT code and BoltzTraP2 26.3.1", "known_error": "In our only tests with gaps over 1 eV in r²SCAN, on three oxides and TiCoSb, whose gaps reach 2.2 eV, it fell short of all 14 measured coefficients, typically by a third. Our checks add no k-points between the lines that a note describes, so a value can occasionally be off by several times what they show, above all where many bands cross near an edge, as in a supercell."}, "notes": ["Each mass is that of one parabolic band with as many holes and the same conductivity or Seebeck coefficient.", "While one sign of carrier conducts, the coefficient depends on how the relaxation time changes with energy, and not on its length. The second set of values has scattering in proportion to the density of states, which in doped crystals missed measurements by more, nearly always falling short, and sometimes had the wrong sign.", "The highest power factor is sought among the dopings of 10¹⁷ to 10²¹ per cm³ that give the coefficient the carriers' own sign, and leave the Fermi level within 0.5 eV of the gap.", "Doping only moves the Fermi level in the static crystal's bands, which is crude at 10²¹ per cm³. Phonon drag and polarons are left out, and whether the crystal can be so doped or so heated isn't calculated.", "The remaining notes are on the crystal's structure and ground state.", "The gap in r²SCAN is typically 20 to 30% too narrow, by our tests."], "caution": "Some of these results are doubtful; see the notes after them.", "structure": {"cell": {"a": 5.168, "b": 6.842, "c": 11.744, "alpha": 92.96, "beta": 102.14, "gamma": 111.48}, "sites": [["Ba", "2i", 0.094, 0.3803, 0.2497], ["Y", "2i", 0.1729, 0.2017, 0.624], ["Y", "2i", 0.3166, 0.1948, 0.9559], ["Si", "2i", 0.2722, 0.9321, 0.218], ["Si", "2i", 0.372, 0.7516, 0.5656], ["O", "2i", 0.0215, 0.2737, 0.7909], ["O", "2i", 0.1272, 0.8534, 0.5558], ["O", "2i", 0.1722, 0.0587, 0.1168], ["O", "2i", 0.2942, 0.554, 0.6399], ["O", "2i", 0.3171, 0.0689, 0.3476], ["O", "2i", 0.4253, 0.7027, 0.4395], ["O", "2i", 0.448, 0.1183, 0.7846], ["F", "2i", 0.2862, 0.8261, 0.9457], ["F", "2i", 0.346, 0.4817, 0.0705]], "relaxed_in": "r²SCAN", "starting_structure": "a measured one from the Crystallography Open Database"}, "values": {"net_doping_per_cm3": [1e+18, 1e+19, 1e+20, 1e+21], "seebeck_coefficient_microvolt_per_K": {"300 K": [702, 504, 305, 107], "600 K": [738, 539, 340, 134], "900 K": [760, 562, 363, 160]}, "seebeck_coefficient_with_scattering_by_density_of_states_microvolt_per_K": {"300 K": [685, 487, 288, 91], "600 K": [732, 533, 334, 133], "900 K": [762, 564, 365, 166]}, "seebeck_coefficient_by_axis_microvolt_per_K": {"best conducting": {"300 K": [694, 496, 298, 116], "600 K": [746, 547, 348, 146], "900 K": [770, 571, 373, 171]}, "second": {"300 K": [714, 515, 315, 94], "600 K": [726, 527, 327, 113], "900 K": [743, 544, 345, 137]}, "third": {"300 K": [683, 485, 290, 118], "600 K": [763, 565, 367, 176], "900 K": [838, 639, 442, 256]}}, "conductivity_over_relaxation_time_1e18_per_ohm_m_s": {"300 K": [0.0028, 0.028, 0.27, 2.3], "600 K": [0.0019, 0.019, 0.19, 1.6], "900 K": [0.0014, 0.014, 0.14, 1.2]}, "conductivity_over_relaxation_time_by_axis_1e18_per_ohm_m_s": {"best conducting": {"300 K": [0.005, 0.05, 0.49, 4.1], "600 K": [0.0034, 0.034, 0.34, 3.0], "900 K": [0.0027, 0.027, 0.27, 2.4]}, "second": {"300 K": [0.0033, 0.033, 0.33, 2.8], "600 K": [0.0023, 0.023, 0.22, 1.8], "900 K": [0.0016, 0.016, 0.16, 1.3]}, "third": {"300 K": [2.6e-05, 0.00026, 0.0025, 0.019], "600 K": [1.8e-05, 0.00018, 0.0018, 0.016], "900 K": [1.7e-05, 0.00017, 0.0017, 0.017]}}, "fermi_level_below_the_valence_band_top_eV": {"300 K": [-0.16, -0.1, -0.04, 0.04], "600 K": [-0.37, -0.25, -0.13, 0.01], "900 K": [-0.59, -0.41, -0.23, -0.03]}, "conductivity_mass_in_electron_masses": {"300 K": [10, 10, 10, 12], "600 K": [15, 15, 15, 18], "900 K": [20, 20, 20, 23]}, "seebeck_mass_in_electron_masses": {"300 K": [5.0, 5.0, 4.9, 3.9], "600 K": [3.3, 3.3, 3.3, 2.6], "900 K": [2.6, 2.6, 2.6, 2.2]}, "highest_power_factor_over_relaxation_time_1e10_W_per_m_K2_s": {"300 K": 3.6, "600 K": 3.5, "900 K": 3.3}, "doping_at_that_power_factor_per_cm3": {"300 K": 4e+20, "600 K": 5e+20, "900 K": 7e+20}, "seebeck_coefficient_at_that_power_factor_microvolt_per_K": {"300 K": 186, "600 K": 198, "900 K": 198}, "gap_of_these_bands_eV": 5.86}, "ground_state": {"method": "r²SCAN", "program": "dft", "energy_above_hull_meV_per_atom": 0, "magnetic_order": "none"}, "notes_on_the_results": {"notes": ["The holes are so heavy that they may hop rather than move in bands, which the calculation assumes.", "The bands have a gap of 5.86 eV, against a gap of 5.86 eV without spin–orbit coupling.", "Within 0.3 eV of their top, the valence bands have maxima at the zone-boundary point k = (0, 0, 0.5) (one valley) and at the zone-boundary point k = (0, 0.5, −0.5) (one valley, 0.27 eV lower). Here k is in the reciprocal axes of the conventional cell. Valleys with a barrier of under 15 meV between them count as one. Where two bands cross, the interpolation can make the crossing look like a valley.", "The sums count the calculated bands' states within 1.2 eV of the band edges, with BoltzTraP2's limit on the Fermi function's argument (fd._FD_XMAX) set to 60. For the second set, our script finds the mean squared velocity at each energy in bins of 0.005 meV, on up to eight randomly shifted k-meshes.", "BoltzTraP2 interpolated the bands from 350 k-points that symmetry leaves distinct, and misses further points near the edges by about 1 meV. The crystal's lattice planes lie up to 11.4 Å apart, so each k-point near a band edge was put on a line of 12 across the zone, at right angles to those planes. As a check, the sums were repeated with lines of half as many, and with a Fourier series that is smoother from one line to the next, each time with other random shifts. That changes the given tables of Seebeck coefficients and conductivities by 3% or less, with a coefficient's size taken as at least 86 μV/K and at most 500.", "The values without an axis are for grains of all orientations side by side. In so low a symmetry the axes are the conductivity's principal ones, which are found anew at each doping and temperature. It can conduct under 5% as well along the third as it does at best, so the coefficient there is of little use."]}, "run_times": {"this_property": ["r²SCAN+SOC single point with band energies, 2 runs (28 atoms, 30 k-points): 56 s (bands at 64 k-points) and 69 s (bands at 75 k-points) on 16 vCPUs (AMD EPYC).", "r²SCAN+SOC single point with band energies, 2 runs (28 atoms, 30 k-points): 3.4 min (bands at 124 k-points) and 6.4 min (bands at 125 k-points) on 16 vCPUs (Intel Xeon).", "BoltzTraP2, band interpolation and Boltzmann transport, 3 runs (28 atoms, 18 bands): from 17 s (176 irreducible k-points) to 28 s (350 irreducible k-points) on 4 vCPUs (AMD EPYC), summing to 71 s.", "BoltzTraP2, band interpolation and search for valleys (28 atoms, 18 bands, 107 irreducible k-points): 2 s on 4 vCPUs (AMD EPYC).", "Together these used 3.2 vCPU-hours."]}}